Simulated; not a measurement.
{"material": "amorphous SiO₂/largely crystalline HfO₂ with an oxide layer of Ga", "family": "dipole layers between amorphous silica and largely crystalline hafnia", "design": {"dopant": "Ga", "codopant": null, "share": 50}, "added_cations_1e14_per_cm2": {"Ga": 7.26}, "method": "Learned potentials made this structure. NEP89 quenched the two films, and PET-MAD relaxed them, and then, with every mass set to 25 u, melted the middle of the stack at 5000 K, held it at 3200 K for 4.5 ps, cooled it to 1400 K in 9 ps and then to 100 K, and relaxed it. r²SCAN at 500 eV (PAW, Γ point, dipole correction) then relaxed it for up to 12 steps, towards 0.12 eV/Å. Atoms tagged 0 stayed where the potentials put them, and those tagged 2 moved as one body. The undoped stacks' and crystalline oxides' values were calculated beforehand in the DFT code, with the same PAW files. A threshold shift is the vacuum step of a blank, which is the same stack with a layer of HfO₂, less this stack's.", "check_against_measurements": "This method missed its check: for six elements, differences between mean shifts were 0.32 V off, where 0.25 was allowed and predicting no change gives 0.44. That supports a large change's direction, and not its size. The other quantities are unchecked. No measured shift was compared for Ga.", "limits": "There is no silicon channel, gate metal or fixed charge, and the layer was put at the interface by hand. The potentials have no explicit long-range electrostatics. PET-MAD's energies favour large dipoles more than r²SCAN's do, so it probably exaggerates differences between layers. The slab's free faces can set its gap. The melt's height is fixed by an assumed volume for each oxide, which the added thickness mostly repeats.", "note": "This is one small glass. Its step scatters from glass to glass by 0.6 to 1.2 V, depending on the layer, so only the mean of many is a prediction. A state's shares are as the DFT code divides it among the atoms, and another division would give other shares.", "zero_of_the_shifts": "The blank only adds HfO₂ to HfO₂, which should shift nothing, yet its vacuum step lies 0.26 ± 0.05 V from that of the stack with no layer, for an unknown cause. So the zero of these shifts is unsure by about that much, and those from the blank were mostly more negative than the measured ones.", "threshold_shift_of_all_cells_V": {"mean": 0.137, "standard_error": 0.067, "cells": 128, "mean_from_the_stack_with_no_layer": 0.402}, "r2SCAN": {"vacuum_step_hafnia_less_silica_eV": -1.54, "slab_gap_eV": 3.906, "highest_filled_state_shares": {"O": 0.94, "Si": 0.0, "Hf": 0.01, "Ga": 0.04}, "lowest_empty_state_shares": {"O": 0.49, "Si": 0.01, "Hf": 0.37, "Ga": 0.13}, "threshold_shift_V": 0.514, "largest_force_left_eV_per_angstrom": 0.084, "dopants": {"Ga": {"effective_coordination_number": 3.95, "oxygen_bond_angstrom": 1.868, "share_of_its_oxygens_on_Si": 0.56, "share_of_its_oxygens_on_Hf": 0.48}}, "Si_O_Si_bridges": 39, "oxygens_on_one_Si": 18, "O_O_bonds": 0}, "structure_from_the_learned_potentials": {"cell_angstrom": [10.5, 10.5, 29.0], "elements": "O Si O Si O O O O O O Si O Si O O O O Si O Si O O O Si O O Si O O O O Si Si Si O O Si O Si O O O O O O O Si Si Si O Si O Si Si O Si O O O O Si O Si Si O O O O O O Si O O Hf O O O O O O O Hf O O Hf O O Hf Hf Hf Hf O O O O O Hf O O O O O Hf O Hf Hf Hf O Hf O Hf Hf O O O Hf O Hf Hf O O O O Hf O O O O O O Hf O O Hf O O Hf O O Hf Hf O O O O Ga Ga Ga O Ga O O O Ga O O Ga O O O Ga O O Ga", "tags": "10001100010110110101101110011001111100011100111000100111100001000000010011211212221112221112221121211221212112211211211221221222211222112112221111111111111111111111", "positions_angstrom": [[1.541, 3.931, 9.815], [8.499, 0.38, 6.666], [6.005, 5.307, 8.258], [9.253, 5.872, 7.201], [6.705, 1.894, 12.238], [6.81, 3.706, 10.271], [2.183, 1.842, 8.446], [8.112, 10.235, 8.109], [0.698, 2.908, 6.526], [6.045, 9.252, 9.886], [9.8, 2.844, 7.373], [7.992, 6.472, 10.807], [2.752, 2.803, 9.735], [5.594, 0.103, 7.639], [1.338, 4.082, 12.509], [1.245, 1.907, 13.717], [1.512, 9.627, 8.115], [5.494, 8.447, 11.188], [10.091, 1.973, 8.71], [9.378, 6.727, 10.065], [4.145, 3.704, 9.708], [7.318, 10.379, 5.654], [6.944, 1.156, 9.796], [6.873, 6.899, 15.846], [7.708, 7.956, 14.97], [7.854, 5.862, 6.368], [1.434, 7.113, 6.352], [5.318, 6.803, 15.396], [2.866, 8.519, 10.009], [1.994, 0.681, 6.086], [9.397, 4.352, 7.739], [10.401, 8.544, 12.239], [4.338, 2.827, 14.938], [2.227, 2.735, 12.726], [9.284, 9.605, 12.684], [4.166, 8.856, 12.024], [5.011, 2.874, 6.451], [5.503, 6.865, 6.151], [4.252, 7.87, 6.158], [6.744, 8.239, 12.334], [1.453, 9.093, 12.207], [2.629, 2.102, 11.228], [9.069, 6.907, 8.464], [4.816, 9.271, 5.443], [10.148, 8.001, 10.676], [2.472, 6.664, 11.713], [7.429, 2.283, 10.854], [2.5, 8.381, 8.507], [2.096, 2.129, 6.842], [8.59, 2.023, 6.643], [2.686, 8.253, 11.59], [5.71, 4.23, 5.87], [5.738, 3.947, 9.134], [6.82, 6.55, 11.874], [8.978, 2.644, 11.128], [7.054, 1.808, 13.823], [10.232, 5.363, 10.392], [1.685, 7.072, 7.971], [0.053, 6.23, 6.233], [9.991, 10.393, 6.36], [1.025, 9.971, 6.585], [5.938, 2.692, 14.639], [6.66, 10.376, 8.821], [6.28, 5.552, 6.657], [3.852, 8.416, 7.625], [5.303, 1.534, 5.569], [3.381, 3.003, 6.417], [5.571, 2.79, 7.995], [1.128, 8.597, 5.757], [3.817, 1.459, 15.568], [5.718, 0.02, 6.016], [2.946, 6.941, 5.666], [1.354, 9.745, 15.987], [3.544, 6.269, 16.008], [6.373, 9.15, 21.738], [1.104, 4.596, 15.76], [4.493, 5.228, 19.837], [6.37, 3.903, 21.739], [6.866, 5.467, 13.011], [8.123, 3.577, 23.55], [8.123, 8.828, 23.55], [4.621, 5.017, 22.032], [9.504, 9.906, 17.907], [1.111, 0.331, 19.8], [9.743, 1.004, 19.33], [9.871, 9.151, 21.734], [1.129, 1.134, 23.497], [8.121, 10.266, 22.024], [0.975, 3.836, 17.694], [4.4, 3.974, 18.206], [8.304, 3.968, 17.978], [9.875, 1.176, 21.543], [4.623, 1.134, 23.497], [2.869, 3.904, 21.74], [3.464, 7.727, 17.435], [8.153, 5.171, 19.878], [4.623, 10.264, 22.025], [4.564, 10.404, 19.966], [1.12, 3.574, 23.557], [10.196, 7.448, 16.459], [6.312, 4.76, 18.104], [6.372, 6.427, 21.548], [2.871, 7.68, 23.129], [8.218, 7.695, 19.48], [2.871, 2.428, 23.124], [10.489, 3.081, 14.861], [9.872, 2.43, 23.125], [7.55, 5.395, 15.856], [2.967, 1.158, 19.424], [1.117, 8.828, 23.551], [1.122, 5.015, 22.032], [9.983, 6.55, 19.446], [2.249, 6.837, 14.757], [2.874, 1.181, 21.537], [8.099, 10.441, 19.981], [2.837, 6.721, 19.313], [4.618, 3.575, 23.553], [6.455, 6.431, 19.363], [0.316, 6.428, 14.923], [9.875, 3.9, 21.738], [8.115, 1.138, 23.495], [1.037, 7.839, 18.897], [1.128, 6.387, 23.501], [1.12, 10.267, 22.024], [2.775, 5.339, 17.799], [2.876, 6.43, 21.545], [2.87, 9.155, 21.742], [9.871, 6.426, 21.547], [8.124, 6.386, 23.503], [4.791, 7.717, 19.498], [6.367, 0.939, 19.432], [6.37, 1.177, 21.538], [4.623, 8.824, 23.55], [6.373, 7.678, 23.129], [10.18, 2.879, 18.958], [9.294, 3.197, 16.484], [9.872, 7.683, 23.126], [3.593, 3.156, 13.53], [9.908, 5.27, 17.957], [6.37, 2.429, 23.122], [8.124, 5.016, 22.03], [4.622, 6.384, 23.507], [4.913, 2.273, 19.05], [1.198, 5.417, 19.922], [6.268, 9.926, 18.036], [7.814, 9.225, 13.683], [0.501, 8.859, 17.265], [2.307, 0.717, 16.214], [8.378, 2.753, 14.065], [1.434, 5.319, 11.209], [2.569, 2.961, 18.67], [7.15, 0.29, 14.293], [4.201, 4.081, 16.056], [7.894, 8.963, 18.157], [7.771, 2.145, 18.7], [1.125, 2.143, 16.524], [4.516, 9.13, 18.237], [6.899, 7.41, 17.431], [10.306, 7.267, 13.198], [5.46, 6.806, 10.981], [10.218, 3.31, 10.014], [9.718, 4.866, 14.158], [3.262, 0.026, 17.825], [7.914, 4.6, 14.23]]}, "structure_after_r2SCAN": {"cell_angstrom": [10.5, 10.5, 29.0], "elements": "O Si O Si O O O O O O Si O Si O O O O Si O Si O O O Si O O Si O O O O Si Si Si O O Si O Si O O O O O O O Si Si Si O Si O Si Si O Si O O O O Si O Si Si O O O O O O Si O O Hf O O O O O O O Hf O O Hf O O Hf Hf Hf Hf O O O O O Hf O O O O O Hf O Hf Hf Hf O Hf O Hf Hf O O O Hf O Hf Hf O O O O Hf O O O O O O Hf O O Hf O O Hf O O Hf Hf O O O O Ga Ga Ga O Ga O O O Ga O O Ga O O O Ga O O Ga", "tags": "10001100010110110101101110011001111100011100111000100111100001000000010011211212221112221112221121211221212112211211211221221222211222112112221111111111111111111111", "positions_angstrom": [[1.566, 3.88, 9.839], [8.499, 0.38, 6.666], [6.005, 5.307, 8.258], [9.253, 5.872, 7.201], [6.746, 1.776, 12.202], [6.787, 3.696, 10.292], [2.183, 1.842, 8.446], [8.112, 10.235, 8.109], [0.698, 2.908, 6.526], [6.095, 9.23, 9.887], [9.8, 2.844, 7.373], [8.088, 6.434, 10.812], [2.789, 2.783, 9.706], [5.594, 0.103, 7.639], [1.512, 3.986, 12.516], [1.43, 1.739, 13.615], [1.512, 9.627, 8.115], [5.576, 8.376, 11.166], [10.091, 1.973, 8.71], [9.451, 6.71, 10.047], [4.144, 3.731, 9.682], [7.318, 10.379, 5.654], [6.928, 1.174, 9.758], [6.997, 6.678, 15.725], [7.828, 7.757, 14.87], [7.854, 5.862, 6.368], [1.434, 7.113, 6.352], [5.444, 6.582, 15.279], [2.9, 8.519, 9.999], [1.994, 0.681, 6.086], [9.397, 4.352, 7.739], [10.514, 8.451, 12.205], [4.481, 2.651, 14.836], [2.388, 2.615, 12.655], [9.41, 9.493, 12.715], [4.251, 8.772, 12.005], [5.011, 2.874, 6.451], [5.503, 6.865, 6.151], [4.252, 7.87, 6.158], [6.819, 8.15, 12.311], [1.555, 9.007, 12.216], [2.744, 2.008, 11.152], [9.069, 6.907, 8.464], [4.816, 9.271, 5.443], [10.236, 7.99, 10.623], [2.584, 6.584, 11.624], [7.434, 2.268, 10.831], [2.5, 8.381, 8.507], [2.096, 2.129, 6.842], [8.59, 2.023, 6.643], [2.776, 8.178, 11.566], [5.71, 4.23, 5.87], [5.738, 3.947, 9.134], [6.891, 6.464, 11.842], [8.978, 2.648, 11.091], [7.167, 1.653, 13.764], [10.298, 5.341, 10.374], [1.685, 7.072, 7.971], [0.053, 6.23, 6.233], [9.991, 10.393, 6.36], [1.025, 9.971, 6.585], [6.092, 2.543, 14.618], [6.66, 10.376, 8.821], [6.28, 5.552, 6.657], [3.852, 8.416, 7.625], [5.303, 1.534, 5.569], [3.381, 3.003, 6.417], [5.571, 2.79, 7.995], [1.128, 8.597, 5.757], [3.955, 1.274, 15.432], [5.718, 0.02, 6.016], [2.946, 6.941, 5.666], [1.457, 9.553, 15.807], [3.655, 6.065, 15.86], [6.484, 8.917, 21.547], [1.214, 4.411, 15.618], [4.597, 5.004, 19.672], [6.482, 3.67, 21.548], [6.944, 5.345, 12.947], [8.235, 3.344, 23.359], [8.234, 8.596, 23.36], [4.732, 4.784, 21.842], [9.621, 9.693, 17.729], [1.218, 0.107, 19.601], [9.853, 0.792, 19.144], [9.983, 8.918, 21.544], [1.241, 0.902, 23.307], [8.233, 10.033, 21.834], [1.088, 3.633, 17.551], [4.502, 3.752, 18.068], [8.416, 3.755, 17.797], [9.986, 0.944, 21.353], [4.735, 0.902, 23.306], [2.98, 3.671, 21.549], [3.566, 7.531, 17.279], [8.269, 4.947, 19.692], [4.734, 10.032, 21.835], [4.676, 10.166, 19.771], [1.231, 3.342, 23.367], [10.322, 7.239, 16.329], [6.41, 4.535, 17.945], [6.483, 6.194, 21.357], [2.983, 7.448, 22.939], [8.34, 7.481, 19.338], [2.982, 2.195, 22.934], [10.615, 2.906, 14.704], [9.984, 2.198, 22.935], [7.696, 5.189, 15.726], [3.074, 0.937, 19.235], [1.229, 8.595, 23.361], [1.233, 4.783, 21.842], [10.101, 6.339, 19.258], [2.372, 6.665, 14.615], [2.986, 0.948, 21.347], [8.206, 10.217, 19.788], [2.952, 6.508, 19.148], [4.729, 3.342, 23.363], [6.571, 6.202, 19.19], [0.444, 6.231, 14.789], [9.986, 3.667, 21.548], [8.226, 0.905, 23.304], [1.162, 7.628, 18.738], [1.239, 6.155, 23.311], [1.232, 10.034, 21.834], [2.89, 5.139, 17.639], [2.988, 6.198, 21.354], [2.982, 8.922, 21.552], [9.983, 6.194, 21.357], [8.235, 6.154, 23.312], [4.913, 7.488, 19.324], [6.478, 0.726, 19.229], [6.481, 0.945, 21.348], [4.734, 8.592, 23.36], [6.484, 7.446, 22.939], [10.278, 2.673, 18.798], [9.434, 2.993, 16.323], [9.984, 7.45, 22.936], [3.784, 3.0, 13.413], [10.014, 5.056, 17.78], [6.481, 2.197, 22.932], [8.235, 4.784, 21.839], [4.733, 6.151, 23.316], [5.012, 2.056, 18.916], [1.305, 5.192, 19.733], [6.386, 9.698, 17.848], [7.921, 9.084, 13.653], [0.632, 8.663, 17.105], [2.422, 0.525, 16.025], [8.508, 2.575, 13.934], [1.481, 5.257, 11.233], [2.676, 2.749, 18.521], [7.235, 0.138, 14.245], [4.3, 3.893, 15.933], [8.018, 8.75, 18.015], [7.88, 1.915, 18.487], [1.25, 1.943, 16.377], [4.632, 8.917, 18.073], [7.032, 7.179, 17.304], [10.441, 7.103, 13.071], [5.547, 6.738, 10.933], [10.241, 3.306, 9.997], [9.842, 4.694, 13.977], [3.377, -0.182, 17.637], [8.048, 4.429, 14.082]]}, "run_times": ["melt and quench of 2 cells with the learned potential PET-MAD, 64 runs (164 atoms): 2,658 to 6,344 s each on 4 vCPUs (AMD EPYC, Intel Xeon).", "r²SCAN relaxation, 128 runs (164 atoms): 89 to 1,094 s each on 16 vCPUs (AMD EPYC, Intel Xeon).", "HSE06 single point, 4 runs (164 atoms): 358 to 728 s each on 16 vCPUs (AMD EPYC, Intel Xeon)."]}